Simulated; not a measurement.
{"formula": "Rh(NH3)3Cl3", "space_group": "P2_1/m", "property": "band gap", "method": {"name": "HSE06, without phonons or spin–orbit coupling, but for the values that name the coupling", "program": "dft", "known_error": "In our tests on crystals of molecules or rare-gas atoms, HSE06's gap was 2 to 4.6 eV narrower than our G₀W₀'s and 3.8 narrower than one measured band gap, though 0.3 above one edge of absorption."}, "notes": ["If this gap lies between the filled and the empty d levels of Rh, excitations within that shell can absorb light far below it.", "HSE06's band edges were sought on its k-mesh, at points where the ground state's bands lie at or near their edges, and where its own levels pointed to a narrower gap. So a place that symmetry doesn't fix is usually taken from those bands, and is only rough.", "Coordinates of k are in the reciprocal axes of the conventional cell."], "structure": {"cell": {"a": 5.397, "b": 9.775, "c": 6.46, "beta": 94.13}, "sites": [["Rh", "2e", 0.0099, 0.25, 0.2855], ["N", "2e", 0.1949, 0.25, 0.0195], ["N", "4f", 0.245, 0.0995, 0.4043], ["H", "2e", 0.066, 0.25, 0.8953], ["H", "4f", 0.2155, 0.0111, 0.3217], ["H", "4f", 0.2188, 0.0765, 0.5557], ["H", "4f", 0.305, 0.1658, 0.009], ["H", "4f", 0.4279, 0.1245, 0.396], ["Cl", "2e", 0.7979, 0.25, 0.5971], ["Cl", "4f", 0.2549, 0.5764, 0.8596]], "relaxed_in": "r²SCAN+rVV10", "starting_structure": "a measured one from the Crystallography Open Database"}, "values": {"band_gap_eV": 4.36, "gap_type": "indirect, but nearly direct", "valence_top_at": "zone-boundary point k = (0.5, 0, −0.5)", "conduction_bottom_at": "zone-boundary point k = (0.5, 0, 0)", "least_direct_gap_eV": 4.38, "least_direct_gap_at": "near k = (0.5, 0.39, −0.5)", "band_gap_with_spin_orbit_eV": 4.34}, "ground_state": {"method": "r²SCAN+rVV10", "program": "dft", "energy_above_hull_meV_per_atom": 0, "band_gap_eV": 2.94, "magnetic_order": "none"}, "notes_on_the_results": {"notes": ["The gap with spin–orbit coupling is HSE06's, less the 0.02 eV that the coupling takes from the gap in r²SCAN on this structure.", "The remaining notes are on the crystal's structure and ground state.", "Its volume ends 5% smaller than in the measured structure from which it began. The calculation leaves out thermal and zero-point expansion."]}, "run_times": {"this_property": ["HSE06 single point with band energies (32 atoms, 45 k-points, bands at 10 k-points): 51 s on 16 vCPUs (Intel Xeon).", "r²SCAN single point (32 atoms, 36 k-points): 13 s on 4 vCPUs (Intel Xeon).", "r²SCAN single point (32 atoms, 120 k-points): 13 s on 16 vCPUs (Intel Xeon).", "r²SCAN single point with band energies, 3 runs (32 atoms, 36 k-points): from 13 s (bands at 34 k-points) to 25 s (bands at 95 k-points) on 16 vCPUs (Intel Xeon), summing to 56 s.", "r²SCAN+SOC single point with band energies (32 atoms, 36 k-points, with a search for the band edges over many further k-points): 35 s on 16 vCPUs (Intel Xeon).", "Together these used 42 vCPU-minutes.", "Of these, the runs added for a study of the band edges with spin–orbit coupling (methods run: r²SCAN, r²SCAN+SOC) used 29 vCPU-minutes.", "A calculation may also rest on runs that weren't added for it."]}}